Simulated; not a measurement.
{"formula": "ZnO", "space_group": "P6_3mc", "property": "point defect", "of": {"defect": "Pd on Zn's site"}, "method": {"name": "HSE06 supercell at one k-point, with the atoms relaxed from where r²SCAN left them after a search in PBEsol, and corrected for its size, with r²SCAN's changes of energy in a larger supercell of 140 atoms", "program": "VASP 6.6.1, with our DFT code for the band gap and the permittivities, and pydefect 0.10.1 for the correction", "known_error": "Twelve levels of V to Ni in five semiconductors, none an oxide or halide, lay 0.2 eV too near the valence band on average and up to 0.75; those tests had no larger supercell, no relaxation in the hybrid and no 4d or 5d guest. This method failed a later check on impurities of many sorts, though it would have passed without the cases in Ge. It missed 11 of 52 measured levels, and we allowed at most a fifth. With each missed one put at a band edge, it was off by 17% of the gap on average, and a guess of mid-gap by 24%. That leaves out 54 more, which it hadn't settled or hadn't been run for. Of the 33 in hosts other than Ge it missed 2, and was off by 9%, against that guess's 24%."}, "notes": ["Charges from +2 to −2 were calculated, in a supercell of 72 atoms whose images lie 9.7 Å apart. There, at one mean-value k-point, away from Γ, VASP relaxed 26 defect structures with PBEsol, and then, with r²SCAN, the best at each charge that the defect held. A relaxation stops, often at its first step in the second functional, once it is predicted to gain under 4 meV more in the first or 8 meV in the second, and that gain is counted. One that runs out of steps may have up to 50 meV left. The size correction (after Kumagai and Oba) uses a static permittivity of 8.8 to 9.7 by axis.", "Where Pd has a partly filled d or f shell, its levels are less sure, since its starting structures and spins come from semilocal functionals, and a hybrid too can misplace such a shell.", "Each charge's spin was chosen at a k-point that splits degenerate levels, and in PBEsol unless another came close there, so a higher one may be the true one. An electron that might trap itself beside it wasn't sought. Only the nearest neighbours are listed, so longer bonds may be left out.", "The remaining notes are on the crystal's structure and ground state.", "The gap of an oxide of Zn, Cd, In or tetravalent Sn in r²SCAN is often half the real one."], "caution": "Some of these results are doubtful; see the notes after them.", "values": {"host_band_gap_eV": 2.53, "stable_charges": [1, 0, -1], "transition_levels": [{"charges": "+1/0", "above_valence_band_eV": 1.21, "below_conduction_band_eV": 1.31}, {"charges": "0/-1", "above_valence_band_eV": 2.45, "below_conduction_band_eV": 0.08}], "capture_of_a_carrier": {"charge_before": 1, "captures": "electron", "zero_phonon_line_eV": 1.31, "relaxation_energy_eV": 0.77, "mean_phonon_energy_meV": 64, "huang_rhys_factor": null, "classical_barrier_to_nonradiative_capture_eV": 0.09, "emission_peak_if_radiative_eV": null, "emission_width_at_300_K_eV": null}}, "structure": {"cell": {"a": 3.235, "c": 5.212}, "sites": [["Zn", "2b", "1/3", "2/3", 0], ["O", "2b", "1/3", "2/3", 0.3795]], "relaxed_in": "r²SCAN", "starting_structure": "a measured one from the Crystallography Open Database"}, "ground_state": {"method": "r²SCAN", "program": "our DFT code", "energy_above_hull_meV_per_atom": 0, "magnetic_order": "none"}, "notes_on_the_results": {"notes": ["VASP then relaxed the perfect cell and four of the defect's structures in HSE06, on the same lattice. The perfect cell's atoms hardly moved. The valence-band top is the perfect cell's highest level, moved by r²SCAN's step from its k-point to the true top, and the gap of 2.5 eV is HSE06's by our DFT code.", "With r²SCAN, VASP also relaxed the states that are stable or nearly so in a larger supercell, of 140 atoms whose images lie 12.4 Å apart, and corrected them likewise. That changed their energies by +0.01 eV at +1, +0.02 eV at 0 and −0.04 eV at −1. HSE06 wasn't run in that cell, and its energies at those charges are given the same changes.", "As the Fermi level rises through the gap, the defect's charge goes from +1 to 0, then −1. (+1/0) lies 1.21 eV above the valence-band top and 1.31 eV below the conduction-band bottom. (0/−1) lies 2.45 eV above the valence-band top and 0.08 eV below the conduction-band bottom.", "Counting from the valence-band top, the study from r²SCAN's energies, in the same gap, has (+1/0) at 1.45 eV; (0/−1) at 2.46 eV.", "At a charge of 0, with two unpaired electrons and 71% of the atoms' spin on one Pd, it has 4 O at 2.13 Å, where Zn had 4 O at 1.97 Å. At a charge of −1, with one unpaired electron and 77% of the atoms' spin on one Pd, it has 3 O at 2.06 to 2.45 Å, where Zn had 4 O at 1.97 Å (of which 1 O is now 2.52 Å away), and lies 0.7 Å off the site. At a charge of +1, with three unpaired electrons and 58% of the atoms' spin on one Pd, it has 4 O at 2.04 Å, where Zn had 4 O at 1.97 Å.", "The defect's own relaxation in HSE06 gained 0.04 eV at +1, 0.04 eV at 0, 0.03 eV at −1 and 0.04 eV at −2.", "At a charge of +1 the defect can capture an electron from the conduction-band bottom, which frees 1.31 eV. The atoms then move, by 3.9 amu^½ Å in mass-weighted distance, and give 0.77 eV to phonons, so the emission peaks at 0.54 eV. Of that relaxation, 0.25 eV is the correction for the cell's size, mostly for the ions' polarisation beyond it. The motion and its forces are only those within the cell. By the forces that set off that motion, the phonons' mean energy is 64 meV, and so the Huang–Rhys factor is 12. That makes the band 0.52 eV wide at half its height in the cold, and 0.57 eV at 300 K. The two states' parabolas cross 0.09 eV up, which is the classical barrier to capture without light. Any error in HSE06's gap passes into these energies. Stiff modes rule the phonons' mean energy, and far softer ones the atoms' motion, so that Huang–Rhys factor can't be trusted. This isn't the light of a transition within Pd's own d or f shells, which wasn't calculated. By these energies so much of what the capture frees goes to phonons that it would hardly give light, so its peak and width are only for information. In our one test, HSE06 put the emission of C in GaN 0.6 eV too low.", "The level (0/−1) lies so near the conduction-band bottom that the charge −1 may not be stable. HSE06 often makes so wide a gap too narrow, by a few tenths of an eV or, in the widest, by over 2 eV, so levels may lie further from one edge or both than is given, and one just inside the true gap may be missed.", "The functionals r²SCAN and HSE06 agree that this defect can turn positive (a donor level) or negative (an acceptor level), and that it is stable at a charge of +1, 0 and −1. A level counts here however deep it is, and needn't dope the crystal. Of the levels that can be compared, (+1/0) differs most: r²SCAN and HSE06 put it 57% and 48% of the way up their gaps, and differ by 9% of the gap. These results aren't independent: the hybrid starts from r²SCAN's structures and spins and tries no other charge, and r²SCAN takes HSE06's band edges. The defect wasn't calculated in DD-RSH-CAM.", "Across a series of dopants on Zn's site in this crystal, r²SCAN and HSE06 mostly agree on the trend of the levels that both give as values. Among 14 dopants, 63 pairs of those levels have the same charges and lie at least 5% of the gap apart in some functional, and both put 62 of these pairs in the same order. That leaves out any level that one of them doesn't settle, on which they may agree less. On whether a dopant can turn positive, negative, both or neither anywhere in the gap, they agree for 13 of the 13 whose stable charges both give. DD-RSH-CAM has too few of those levels to be compared."]}, "run_times": {"this_property": ["Our DFT code, r²SCAN single point (4 atoms, 245 k-points): 4 s on 4 vCPUs (Intel Xeon Platinum 8488C).", "Our DFT code, HSE06 single point with band energies (4 atoms, 405 k-points, bands at 1 k-point): 16 s on 16 vCPUs (AMD EPYC).", "Our DFT code, r²SCAN single point with band energies (4 atoms, 486 k-points, bands at 4 k-points): 6 s on 4 vCPUs (Intel Xeon Platinum 8488C).", "Our DFT code, r²SCAN DFPT Γ-point phonons, permittivity and Born charges with their ground state (4 atoms, 600 k-points, further k-points of its own for the field's response): 44 s on 4 vCPUs (Intel Xeon).", "pydefect, finite-size charge corrections, 31 runs: 2 to 3 s each on 4 vCPUs (AMD EPYC), summing to 76 s.", "Its runs, timed or not, include those on the perfect crystal, and the semilocal search for the defect's structures."]}}